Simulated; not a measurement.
{"formula": "C12H12N4O7", "space_group": "P2_1", "property": "band gap", "method": {"name": "HSE06, without phonons or spin–orbit coupling, but for the values that name the coupling", "program": "dft", "known_error": ""}, "notes": ["Coordinates of k are in the reciprocal axes of the conventional cell."], "caution": "The crystal's structure or ground state is in some doubt; see the notes after the results.", "structure": {"cell": {"a": 7.54, "b": 6.126, "c": 13.946, "beta": 92.6}, "sites": [["C", "2a", 0.0309, 0, 0.1874], ["C", "2a", 0.0329, 0.8957, 0.2801], ["C", "2a", 0.1109, 0.1993, 0.1722], ["C", "2a", 0.1321, 0.012, 0.3554], ["C", "2a", 0.1571, 0.9149, 0.4519], ["C", "2a", 0.1955, 0.3056, 0.249], ["C", "2a", 0.2073, 0.2125, 0.3401], ["C", "2a", 0.3652, 0.761, 0.8394], ["C", "2a", 0.3624, 0.6184, 0.6916], ["C", "2a", 0.3866, 0.8072, 0.9437], ["C", "2a", 0.3809, 0.4861, 0.6037], ["C", "2a", 0.4171, 0.5799, 0.7868], ["H", "2a", -0.0156, 0.1853, 0.5983], ["H", "2a", 0.1048, 0.2719, 0.1013], ["H", "2a", 0.2191, 0.0441, 0.7882], ["H", "2a", 0.2483, 0.9025, 0.6263], ["H", "2a", 0.2771, 0.296, 0.3989], ["H", "2a", 0.3284, 0.6766, 0.9852], ["H", "2a", 0.2516, 0.4294, 0.5757], ["H", "2a", 0.3225, 0.9599, 0.9619], ["H", "2a", 0.4402, 0.5813, 0.5472], ["H", "2a", 0.4868, 0.4374, 0.814], ["H", "2a", 0.5277, 0.8164, 0.9653], ["H", "2a", 0.4635, 0.3446, 0.62], ["O", "2a", 0.0149, 0.4648, 0.9755], ["O", "2a", 0.0403, 0.2138, 0.7033], ["O", "2a", 0.0801, 0.7256, 0.4656], ["O", "2a", 0.1661, 0.2546, 0.8856], ["O", "2a", 0.2456, 1.0046, 0.5168], ["O", "2a", 0.272, 0.593, 0.1529], ["O", "2a", 0.3634, 0.5965, 0.3025], ["N", "2a", 0.0544, 0.3987, 0.8961], ["N", "2a", 0.2847, 0.9001, 0.777], ["N", "2a", 0.2802, 0.8127, 0.6885], ["N", "2a", 0.2817, 0.5111, 0.2337]], "relaxed_in": "r²SCAN+rVV10", "starting_structure": "a measured one from the Crystallography Open Database"}, "values": {"band_gap_eV": 3.04, "gap_type": "direct", "valence_top_at": "zone-boundary point k = (0.5, 0, −0.5)", "conduction_bottom_at": "zone-boundary point k = (0.5, 0, −0.5)", "least_direct_gap_eV": 3.04, "band_gap_with_spin_orbit_eV": 3.04}, "ground_state": {"method": "r²SCAN+rVV10", "program": "dft", "energy_above_hull_meV_per_atom": 376, "band_gap_eV": 2.29, "magnetic_order": "none"}, "notes_on_the_results": {"notes": ["The conduction bands are as low at the zone-boundary point k = (0.5, 0, 0), to within 0.01 eV.", "Spin–orbit coupling doesn't change the gap in r²SCAN on this structure, and so is taken not to change HSE06's.", "The remaining notes are on the crystal's structure and ground state.", "Its volume ends 8% smaller and its cell's a ends 7% shorter than in the measured structure from which it began. The calculation leaves out thermal and zero-point expansion."]}, "run_times": {"this_property": ["HSE06 single point with band energies (70 atoms, 18 k-points, bands at 7 k-points): 1.8 min on 32 vCPUs (Intel Xeon).", "r²SCAN single point, 2 runs (70 atoms): 24 s (18 k-points) and 50 s (60 k-points) on 16 vCPUs (Intel Xeon).", "r²SCAN single point with band energies, 2 runs (70 atoms, 18 k-points): 31 s (bands at 19 k-points) and 47 s (bands at 46 k-points) on 16 vCPUs (Intel Xeon).", "r²SCAN+SOC single point with band energies (70 atoms, 18 k-points, with a search for the band edges over many further k-points): 5.2 min on 16 vCPUs (Intel Xeon).", "Together these used 3.0 vCPU-hours.", "Of these, the runs added for a study of the band edges with spin–orbit coupling (methods run: r²SCAN, r²SCAN+SOC) used 2.0 vCPU-hours.", "A calculation may also rest on runs that weren't added for it."]}}